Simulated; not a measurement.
{"formula": "Li6BeZrF12", "space_group": "I4_1/amd", "property": "dielectric response", "method": {"name": "r²SCAN perturbation theory, at 0 K", "program": "dft", "known_error": "In our tests against measurements, in r²SCAN, electronic permittivities under 5, in transition metals' compounds, were typically 10% off (4 crystals)."}, "notes": ["The indices and the reflectance, at normal incidence, hold well below the gap and above the vibrations, and the polarisability is by Clausius and Mossotti's relation. A single permittivity is a mean over directions, and the single index and the reflectance follow from the mean electronic permittivity. The principal indices are listed lowest first, and the birefringence is their spread.", "Tensors have x along a and y in the plane of a and b, and a Born tensor is that of the atom at its site's listed position, with a row for each direction of the field. An element's sites are numbered in the structure's order.", "The listed frequencies are harmonic, at Γ and transverse, with each degenerate set given once, and a negative one is imaginary. Stability away from Γ wasn't calculated.", "The remaining notes are on the crystal's structure and ground state.", "The gap of a halide in r²SCAN is typically 25 to 35% too narrow, by our tests."], "structure": {"origin_choice": 2, "cell": {"a": 6.542, "c": 18.397}, "sites": [["Li", "8e", 0, 0.25, 0.103], ["Li", "16f", 0.2352, 0, 0], ["Be", "4a", 0, 0.75, 0.125], ["Zr", "4b", 0, 0.25, 0.375], ["F", "16h", 0, 0.0197, 0.2901], ["F", "16h", 0, 0.0365, 0.5772], ["F", "16h", 0, 0.0572, 0.9255]], "relaxed_in": "r²SCAN", "starting_structure": "a measured one from the Crystallography Open Database"}, "values": {"static_permittivity": null, "electronic_permittivity": 2.1, "ionic_permittivity": null, "refractive_index": 1.45, "principal_refractive_indices": [1.444, 1.449, 1.449], "birefringence": 0.005, "reflectance_below_the_gap": 0.033, "electronic_polarisability_Å3_per_formula_unit": 12.6, "static_permittivity_tensor": null, "electronic_permittivity_tensor": [[2.1, 0, 0], [0, 2.1, 0], [0, 0, 2.09]], "born_charges_e": [{"site": "Li1", "mean": 1.08, "tensor": [[1.33, 0, 0], [0, 1.03, 0], [0, 0, 0.87]]}, {"site": "Li2", "mean": 1.08, "tensor": [[1.08, 0, 0], [0, 1.0, 0.13], [0, 0.15, 1.15]]}, {"site": "Be", "mean": 1.81, "tensor": [[1.81, 0, 0], [0, 1.81, 0], [0, 0, 1.82]]}, {"site": "Zr", "mean": 4.39, "tensor": [[4.43, 0, 0], [0, 4.43, 0], [0, 0, 4.31]]}, {"site": "F1", "mean": -1.07, "tensor": [[-0.88, 0, 0], [0, -1.18, -0.38], [0, -0.37, -1.16]]}, {"site": "F2", "mean": -1.08, "tensor": [[-0.75, 0, 0], [0, -1.52, 0.32], [0, 0.31, -0.97]]}, {"site": "F3", "mean": -1.01, "tensor": [[-0.91, 0, 0], [0, -1.13, 0.21], [0, 0.18, -0.98]]}], "infrared_active_frequencies_cm-1": [33, 121, 123, 130, 162, 176, 208, 235, 242, 244, 265, 294, 336, 375, 379, 380, 412, 427, 435, 466, 477, 659, 678, 779, 787], "permittivity_that_each_adds": null, "other_optical_frequencies_cm-1": [-88, -86, -45, -34, 62, 116, 123, 137, 149, 149, 152, 155, 162, 166, 167, 176, 181, 182, 189, 198, 205, 228, 232, 237, 253, 259, 264, 273, 286, 290, 300, 303, 307, 318, 323, 343, 354, 383, 390, 392, 395, 406, 416, 425, 436, 439, 448, 453, 474, 484, 512, 531, 536, 549, 556, 656, 656, 657, 711, 803, 848], "highest_polar_longitudinal_frequency_cm-1": 836}, "ground_state": {"method": "r²SCAN", "program": "dft", "energy_above_hull_meV_per_atom": 10, "magnetic_order": "none"}, "notes_on_the_results": {"notes": ["The static permittivity is too unsure to count as a result. A vibration at Γ is imaginary, at 88i cm⁻¹, so in r²SCAN the crystal would distort, unless zero-point motion or heat holds it. The ions' response holds only at a minimum. Moving the atoms along the vibration at 88i cm⁻¹ would lower the space group to I4_122. As calculated, the static permittivity would be 121 in the plane of a and b and 9.59 along c, with a mean of 83.8.", "The lowest optical vibration's kinetic energy is 69% Li and 31% F, and the highest one's 76% Be and 19% F.", "By site, the lowest vibration's kinetic energy is 69% Li2 and 24% F2.", "The structure's symmetry forbids piezoelectricity."]}, "run_times": {"this_property": ["r²SCAN DFPT Γ-point phonons, permittivity and Born charges with their ground state (40 atoms, 32 k-points): 15 min on 16 vCPUs (Intel Xeon)."]}}